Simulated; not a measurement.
{"formula": "SrZn3Ga2", "space_group": "C2/m", "property": "orbital make-up of the electronic states", "method": {"name": "r²SCAN, with Löwdin's projections of the states", "program": "our DFT code", "known_error": "In our tests on 61 crystals, our DFT code and VASP agreed within 0.05 eV on a centre and 1 point on a share nine times in ten, but another choice of orbitals often changes a share by 10 to 60% of itself, and typically moves a centre by 0.1 eV, or by 0.3 for an early metal's d and 0.7 for a metal's p."}, "notes": ["Our DFT code projects the states on free atoms' orbitals, made orthogonal by Löwdin's method, and our own script averages over energy, so counts and shares are approximate.", "A shell's centre is the mean energy of the middle 80% of its filled states, over all its element's atoms, and its marks are the means around their 10% and 90% points. Its count includes its share of the bonds, so a formally empty shell has one too.", "In our tests against measurement (in arXiv:1505.05245 and arXiv:2007.11150), r²SCAN put the d states of Zn and Cd 1.6 to 3.2 eV too high.", "Energies are from the Fermi level, and states are counted down to −17 eV. A shell may have gaps between its marks, so its centre is a mean and needn't be a level. Weight in a distant band can pull a mark far out, and the centre too.", "Densities of states are of both spins, and are converged to about 5%, except beside narrow peaks and in dips. Those at the Fermi level are averaged over about 0.1 eV, so beside a steep edge they take in its tail.", "The rest of the states lies in shells that aren't named, such as most elements' outer s, or in no orbital, as between the atoms. Most metals' empty p shells aren't projected on, so their neighbours' counts and shares take in part of that weight.", "The empty d shell of Sr is projected on for the shares, and not for the counts.", "The d shell of Sr is wide enough to take in part of the neighbours' states, so its weight at the Fermi level can be too high."], "structure": {"cell": {"a": 15.846, "b": 4.178, "c": 7.746, "beta": 113.9}, "sites": [["Sr", "4i", 0.1523, 0, 0.0748], ["Zn", "4i", 0.0322, 0, 0.3691], ["Zn", "4i", 0.3163, 0, 0.5539], ["Zn", "4i", 0.4072, 0, 0.3317], ["Ga", "4i", 0.1889, 0, 0.6768], ["Ga", "4i", 0.4788, 0, 0.8242]], "relaxed_in": "r²SCAN", "starting_structure": "a calculated one from the Alexandria database"}, "values": {"filled_shells": {"Zn 3d": {"electrons_per_atom": 10.0, "centre_eV": -7.57, "lower_mark_eV": -8.1, "upper_mark_eV": -7.2}, "Ga 4s": {"electrons_per_atom": 1.5, "centre_eV": -6.44, "lower_mark_eV": -9.1, "upper_mark_eV": -2.3}, "Ga 4p": {"electrons_per_atom": 3.3, "centre_eV": -2.52, "lower_mark_eV": -6.7, "upper_mark_eV": -0.4}}, "states_at_the_fermi_level_per_eV_per_atom": 0.32, "mean_states_per_eV_per_atom_in_ranges_from_the_fermi_level": {"−1.5 to 0 eV": 0.4, "−0.3 to 0 eV": 0.36, "0 to 0.3 eV": 0.27, "0 to 1.5 eV": 0.24}, "shares_at_the_fermi_level_percent": {"Ga 4p": 55, "Sr 4d": 21, "Ga 4s": 3, "Zn 3d": 2, "the rest": 20}, "states_at_the_fermi_level_per_eV_per_atom_of_its_element": {"Sr 4d": 0.4, "Zn 3d": 0.011, "Ga 4s": 0.028, "Ga 4p": 0.52}}, "ground_state": {"method": "r²SCAN", "program": "our DFT code", "energy_above_hull_meV_per_atom": 68, "magnetic_order": "none"}, "notes_on_the_results": {"notes": ["Within 1.5 eV of the Fermi level the density of states, per eV and atom and averaged over about 0.1 eV, is highest (0.44) at −0.95 eV. It stays above half of that from −2.63 to +0.38 eV, which reaches beyond those 1.5 eV. Within 1.5 eV of the Fermi level it is lowest (0.20) at +0.65 eV."]}, "run_times": {"this_property": ["Our DFT code, r²SCAN single point with density of states, 2 runs (12 atoms, 405 k-points, 2,560-point k-mesh for the density of states): 83 s each on 16 vCPUs (AMD EPYC).", "Of these, the runs added for the analysis of the shells (methods run: r²SCAN) used 22 vCPU-minutes.", "Of these, the runs added for the analysis of the Fermi level (methods run: r²SCAN) used 22 vCPU-minutes.", "A calculation may also rest on runs that weren't added for it."]}}